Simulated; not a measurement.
{"material": "amorphous Zr₆₀Al₂₈Hf₁₂ oxide", "family": "optical oxide films and glasses", "design": {"base": "Zr", "second": "Hf", "second_percent": 12, "third": "Al", "third_percent": 28, "fourth": null, "fourth_percent": 0}, "nominal_atomic_percent": {"Al": 9.79, "Hf": 4.2, "O": 65.03, "Zr": 20.98}, "method": "One cell of this glass, which learned potentials quenched from the melt and DFT then relaxed. One cell's values scatter about the glass's. Springs kept the hot anions from pairing. So fast a quench leaves more disorder than a real glass has, and the composition may really crystallise or unmix. VASP then calculated the cells in r²SCAN+rVV10 at one k-point, without spin. A cell counts as relaxed if no force is over 0.15 eV/Å. A learned potential proposes how the ions follow a strain or a field, and directions in which it slides are pinned. That can leave one cell's modulus a fifth too high. The moduli are Voigt's averages, an upper bound. Neighbours are counted within 1.32 times the cation's usual distance to its three nearest anions, and their means are over the cations. The mean bond length averages each kind of bond's median. The formation energy is from the elements' crystals and molecules, whose runs had their own cutoff and k-meshes, with no correction. The electrons' responses are plain r²SCAN's. The spectrum is of independent electrons on a finer mesh, with the empty bands raised by HSE06's shift. Tauc's line is fitted where α is 30,000 to 200,000 per cm, and no gap is given where it ends well below the cells' lowest transitions. The index is at 633 nm, from ε∞ in a finite field, with that spectrum's dispersion.", "check_against_measurements": {"summary": "Against measurements on dense films and bulk glasses of oxides and oxynitrides, this method's mean error, and its root-mean-square error in a change, were: density 1% low and 5% (45 cases); Young's modulus 18% low and 21% (29 cases); index 1% high and 3% (34 cases); dielectric constant κ 3% low and 37% (76 cases); Tauc gap 13% low and 23% (31 cases, and 1 with no value). Over amorphous materials of all sorts, they were 1% high and 2% for 50 bond lengths, and 1% high and 13% for 53 coordination numbers. No formation energy or thermal conductivity was compared.", "properties": {"density": {"bar": "met", "least_change_taken_as_resolved": "12%"}, "Young's modulus": {"bar": "missed, with an error in a change of 21% (23% among films), against a bar of 11% and 64% for predicting no change", "least_change_taken_as_resolved": "26%"}, "refractive index": {"bar": "missed, with an error in a change of 4.1% among films, against a bar of 3.5% and 19% for predicting no change", "least_change_taken_as_resolved": "7%"}, "dielectric constant κ": {"bar": "missed, with an error in a change of 37% (45% among films), against a bar of 15% and 90% for predicting no change", "least_change_taken_as_resolved": "57%"}, "Tauc gap": {"bar": "missed, with an error in a change of 23%, against a bar of 9% and 39% for predicting no change", "least_change_taken_as_resolved": "26%"}, "mean bond length": {"bar": "missed, with an error in a change of 2.7% among films, against a bar of 2% and 22% for predicting no change", "least_change_taken_as_resolved": "4%"}, "mean coordination number": {"bar": "missed, with an error in a change of 13% (15% among films), against a bar of 10% and 69% for predicting no change", "least_change_taken_as_resolved": "17%"}}}, "known_limit": "In the comparison with measurements, five of nine films with much La or Zr had a calculated κ of 1.6 to 1.8 times the measured one, though two of LaLuO₃ had a third too little. So a rise in κ that comes from adding either may not be real.", "atoms_in_the_cell": {"Al": 10, "Hf": 4, "O": 65, "Zr": 21}, "density_g_per_cm3": 5.937, "youngs_modulus_gpa": 176.443, "mean_coordination": 6.343, "mean_bond_length_angstrom": 2.084, "formation_energy_ev_per_atom": -3.579, "static_dielectric_constant": 23.854, "refractive_index": 2.146, "tauc_gap_ev": 5.049, "bulk_modulus_gpa": 158.748, "shear_modulus_gpa": 67.101, "electronic_dielectric_constant": 4.461, "hse06_gap_between_levels_at_gamma_ev": 4.631, "failures": [], "structure_from_the_learned_potential": {"cubic_cell_side_angstrom": 10.342, "positions_angstrom": {"Al": [[8.21, 3.555, 2.17], [3.036, 3.732, 2.438], [5.403, 3.259, 10.215], [7.615, 5.834, 10.154], [0.472, 2.851, 0.38], [5.313, 1.269, 7.62], [4.743, 0.146, 10.083], [1.088, 1.67, 5.067], [7.125, 9.254, 0.225], [0.703, 5.771, 9.979]], "Hf": [[6.04, 4.661, 7.651], [1.592, 8.83, 0.123], [3.964, 5.995, 5.299], [3.972, 5.828, 10.054]], "O": [[8.11, 5.302, 1.422], [3.656, 7.534, 3.917], [0.391, 0.725, 3.585], [2.862, 7.472, 9.586], [2.939, 6.867, 6.871], [5.424, 8.69, 0.264], [9.966, 6.223, 3.299], [4.193, 6.534, 1.606], [0.355, 9.346, 8.919], [9.612, 5.511, 5.876], [8.158, 9.797, 9.229], [7.668, 4.433, 3.736], [5.99, 5.301, 0.103], [2.021, 3.045, 4.122], [5.358, 9.928, 8.351], [9.997, 3.485, 2.155], [5.268, 2.871, 6.86], [4.093, 2.203, 2.94], [5.94, 5.733, 5.863], [7.093, 1.032, 7.069], [3.5, 4.286, 6.208], [4.18, 4.048, 1.059], [9.924, 2.807, 5.061], [2.575, 8.799, 2.03], [1.431, 8.331, 4.786], [1.777, 5.81, 4.76], [6.465, 3.166, 1.547], [1.062, 4.561, 7.246], [6.896, 3.206, 9.111], [7.717, 3.945, 6.489], [8.031, 7.548, 0.043], [4.431, 4.177, 8.854], [6.523, 0.704, 0.401], [8.186, 0.128, 4.944], [1.958, 2.551, 1.435], [7.877, 9.402, 1.844], [7.869, 5.672, 8.405], [7.449, 8.281, 7.03], [6.084, 2.154, 4.442], [1.872, 5.118, 2.396], [4.92, 8.252, 6.093], [0.894, 0.182, 1.052], [4.654, 1.789, 9.327], [0.392, 0.385, 6.171], [2.344, 1.985, 6.63], [8.202, 7.792, 4.435], [2.651, 9.431, 7.068], [10.077, 8.738, 2.795], [9.311, 1.752, 0.362], [2.712, 0.669, 4.409], [9.396, 2.305, 7.9], [0.662, 7.081, 0.849], [3.001, 10.001, 9.525], [5.475, 9.715, 3.751], [6.455, 7.038, 2.683], [0.043, 6.544, 8.509], [4.357, 4.633, 3.697], [10.022, 4.308, 9.873], [9.987, 8.169, 6.582], [2.192, 4.914, 9.678], [1.443, 2.214, 9.16], [5.107, 6.548, 8.411], [8.082, 1.81, 2.916], [4.298, 0.212, 1.543], [4.688, 0.553, 6.044]], "Zr": [[8.04, 1.5, 9.086], [8.925, 8.111, 8.331], [9.43, 0.445, 2.049], [7.818, 5.894, 5.105], [2.417, 0.816, 2.342], [1.581, 7.094, 2.971], [4.122, 8.309, 8.13], [9.896, 9.268, 4.866], [1.43, 0.494, 7.959], [9.442, 4.309, 7.751], [3.352, 9.264, 5.202], [6.515, 9.602, 5.875], [0.399, 4.363, 3.87], [5.925, 1.267, 2.567], [5.741, 5.144, 2.224], [8.547, 7.375, 2.319], [4.755, 8.409, 2.238], [7.93, 2.212, 5.298], [2.598, 3.563, 8.039], [1.004, 6.652, 6.498], [4.04, 2.493, 5.141]]}}, "structure_relaxed_by_dft": {"cubic_cell_side_angstrom": 10.329, "positions_angstrom": {"Al": [[8.208, 3.545, 2.168], [3.034, 3.721, 2.436], [5.401, 3.253, 10.202], [7.624, 5.802, 10.141], [0.465, 2.854, 0.392], [5.301, 1.259, 7.609], [4.733, 0.14, 10.079], [1.093, 1.674, 5.062], [7.113, 9.233, 0.212], [0.702, 5.764, 9.963]], "Hf": [[6.022, 4.661, 7.632], [1.581, 8.82, 0.118], [3.957, 5.997, 5.281], [3.967, 5.823, 10.051]], "O": [[8.101, 5.281, 1.428], [3.649, 7.541, 3.91], [0.401, 0.734, 3.578], [2.844, 7.454, 9.571], [2.94, 6.89, 6.841], [5.415, 8.658, 0.257], [9.948, 6.214, 3.297], [4.188, 6.527, 1.61], [0.335, 9.342, 8.917], [9.597, 5.513, 5.873], [8.126, 9.768, 9.189], [7.687, 4.398, 3.751], [5.989, 5.308, 0.106], [2.026, 3.045, 4.117], [5.345, 9.915, 8.346], [9.994, 3.464, 2.148], [5.244, 2.86, 6.864], [4.083, 2.2, 2.928], [5.93, 5.726, 5.84], [7.078, 1.036, 7.056], [3.514, 4.301, 6.218], [4.178, 4.047, 1.058], [9.929, 2.818, 5.078], [2.567, 8.795, 2.016], [1.417, 8.314, 4.787], [1.788, 5.798, 4.754], [6.463, 3.162, 1.539], [1.071, 4.554, 7.238], [6.892, 3.211, 9.1], [7.702, 3.943, 6.485], [8.022, 7.523, 0.046], [4.434, 4.171, 8.857], [6.513, 0.69, 0.396], [8.185, 0.146, 4.933], [1.958, 2.548, 1.43], [7.882, 9.382, 1.819], [7.866, 5.668, 8.393], [7.428, 8.244, 6.988], [6.069, 2.149, 4.441], [1.871, 5.11, 2.39], [4.903, 8.25, 6.079], [0.884, 0.189, 1.042], [4.655, 1.784, 9.32], [0.389, 0.386, 6.153], [2.327, 1.988, 6.611], [8.197, 7.802, 4.418], [2.621, 9.427, 7.097], [10.076, 8.729, 2.79], [9.289, 1.753, 0.358], [2.714, 0.663, 4.402], [9.397, 2.282, 7.887], [0.642, 7.073, 0.846], [2.996, 9.993, 9.552], [5.538, 9.707, 3.73], [6.456, 7.013, 2.702], [0.052, 6.539, 8.495], [4.347, 4.628, 3.692], [10.0, 4.307, 9.858], [9.975, 8.165, 6.578], [2.19, 4.906, 9.662], [1.439, 2.22, 9.155], [5.097, 6.528, 8.388], [8.071, 1.811, 2.91], [4.31, 0.198, 1.558], [4.671, 0.546, 6.035]], "Zr": [[8.019, 1.491, 9.07], [8.892, 8.082, 8.306], [9.424, 0.448, 2.046], [7.808, 5.912, 5.092], [2.41, 0.808, 2.337], [1.577, 7.088, 2.966], [4.119, 8.289, 8.135], [9.87, 9.259, 4.857], [1.377, 0.515, 7.954], [9.438, 4.293, 7.725], [3.303, 9.248, 5.24], [6.5, 9.593, 5.838], [0.4, 4.363, 3.863], [5.923, 1.255, 2.573], [5.74, 5.129, 2.219], [8.547, 7.374, 2.291], [4.752, 8.395, 2.251], [7.923, 2.229, 5.28], [2.613, 3.556, 8.03], [1.001, 6.646, 6.493], [4.039, 2.495, 5.14]]}}, "run_times": ["melt and quench on the learned potential PET-MAD-S 1.6 (with VASP's single points, to correct its pressure), 6 runs (100 to 103 atoms): 2,697 to 6,502 s each on 4 vCPUs (AMD EPYC, Intel Xeon).", "r²SCAN+rVV10 relaxation in VASP, 6 runs (100 to 103 atoms): 273 to 1,243 s each on 16 vCPUs (AMD EPYC, Intel Xeon).", "r²SCAN response to a field in VASP, 4 runs (100 to 103 atoms): 989 to 1,788 s each on 16 vCPUs (AMD EPYC, Intel Xeon).", "r²SCAN+rVV10 force constants in VASP, 4 runs (100 to 103 atoms): 496 to 670 s each on 16 vCPUs (AMD EPYC).", "r²SCAN+rVV10 elastic constants in VASP, 6 runs (100 to 103 atoms): 815 to 1,035 s each on 16 vCPUs (AMD EPYC, Intel Xeon).", "HSE06 levels in VASP, 4 runs (100 to 103 atoms): 262 to 296 s each on 16 vCPUs (AMD EPYC).", "r²SCAN optical spectrum in VASP, 4 runs (100 to 103 atoms): 618 to 852 s each on 16 vCPUs (AMD EPYC, Intel Xeon)."]}